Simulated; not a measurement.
{"material": "amorphous SiO₂/largely crystalline HfO₂ with an oxide layer of 75% Pm and 25% Eu", "family": "dipole layers between amorphous silica and largely crystalline hafnia", "design": {"dopant": "Eu", "codopant": "Pm", "share": 75}, "added_cations_1e14_per_cm2": {"Eu": 1.81, "Pm": 5.44}, "method": "Learned potentials made this structure. NEP89 quenched the two films, and PET-MAD relaxed them, and then, with every mass set to 25 u, melted the middle of the stack at 5000 K, held it at 3200 K for 4.5 ps, cooled it to 1400 K in 9 ps and then to 100 K, and relaxed it. r²SCAN in VASP at 420 eV (PAW, Γ point, dipole correction) then relaxed it for up to 12 steps, towards 0.12 eV/Å. Atoms tagged 0 stayed where the potentials put them, and those tagged 2 moved as one body. A threshold shift is the vacuum step of a blank, which is the same stack with a layer of HfO₂, less this stack's. The learned potential is poor for open 4f shells, so it melted Y in place of Eu, and only the DFT relaxation tells the two apart. There Eu is trivalent, with its 4f electrons held in the core, so their levels are left out of the gap. The learned potential is poor for open 4f shells, so it melted La in place of Pm, and only the DFT relaxation tells the two apart. There Pm is trivalent, with its 4f electrons held in the core, so their levels are left out of the gap. Our DFT code has no PAW file of Eu, Gd or Yb with 4f in the core, so VASP calculated these cells. The undoped ones are our DFT code's.", "check_against_measurements": "This method missed its check: for six elements, differences between mean shifts were 0.32 V off, where 0.25 was allowed and predicting no change gives 0.44. That supports a large change's direction, and not its size. The other quantities are unchecked. No measured shift was compared for Eu. No measured shift was compared for Pm.", "limits": "There is no silicon channel, gate metal or fixed charge, and the layer was put at the interface by hand. The potentials have no explicit long-range electrostatics. PET-MAD's energies favour large dipoles more than r²SCAN's do, so it probably exaggerates differences between layers. The slab's free faces can set its gap. The melt's height is fixed by an assumed volume for each oxide, which the added thickness mostly repeats.", "note": "This is one small glass. Its step scatters from glass to glass by 0.6 to 1.2 V, depending on the layer, so only the mean of many is a prediction. A state's shares are of its weight inside VASP's PAW spheres, and another division would give other shares.", "caution": "Some of these results are doubtful; see the notes after them.", "zero_of_the_shifts": "The blank only adds HfO₂ to HfO₂, which should shift nothing, yet its vacuum step lies 0.26 ± 0.05 V from that of the stack with no layer, for an unknown cause. So the zero of these shifts is unsure by about that much, and those from the blank were mostly more negative than the measured ones.", "threshold_shift_of_all_cells_V": {"mean": -0.5, "standard_error": 0.063, "cells": 128, "mean_from_the_stack_with_no_layer": -0.236}, "r2SCAN": {"vacuum_step_hafnia_less_silica_eV": -1.052, "slab_gap_eV": 4.112, "highest_filled_state_shares": {"O": 0.92, "Si": 0.0, "Hf": 0.06, "Pm": 0.02, "Eu": 0.0}, "lowest_empty_state_shares": {"O": 0.18, "Si": 0.0, "Hf": 0.67, "Pm": 0.15, "Eu": 0.0}, "threshold_shift_V": -0.442, "largest_force_left_eV_per_angstrom": 0.57, "dopants": {"Eu": {"effective_coordination_number": 5.23, "oxygen_bond_angstrom": 2.285, "share_of_its_oxygens_on_Si": 0.64, "share_of_its_oxygens_on_Hf": 0.45}, "Pm": {"effective_coordination_number": 5.88, "oxygen_bond_angstrom": 2.383, "share_of_its_oxygens_on_Si": 0.39, "share_of_its_oxygens_on_Hf": 0.75}}, "Si_O_Si_bridges": 40, "oxygens_on_one_Si": 16, "O_O_bonds": 0}, "HSE06_on_that_structure": {"slab_gap_eV": 5.174}, "structure_from_the_learned_potentials": {"cell_angstrom": [10.5, 10.5, 29.0], "elements": "O Si Si O O Si Si O O Si O O Si O O O O O Si O O O O O O O O O Si O O Si O O O Si Si O O O Si O O O Si O O Si O O Si Si Si O Si O O O O Si O O Si Si Si O Si Si O O O O Hf Hf O Hf Hf O O O Hf Hf O O O O O O O O O O Hf O O O Hf Hf Hf O O O O O O Hf O Hf O O O O O O O O O Hf Hf Hf O O O Hf O O O Hf O O Hf Hf Hf O O Hf O O Hf O O Hf O Hf Pm O O O O O Pm Pm Eu Pm O O O Pm O O O Eu Pm O", "tags": "10001011111010010011000010101010111011110000100001011100011010100010011012111211221212221212222112122111222112121122222121111112121121222211112211111111111111111111", "positions_angstrom": [[10.394, 0.153, 9.707], [2.773, 7.508, 5.932], [5.548, 6.995, 6.736], [3.584, 1.217, 7.677], [4.995, 10.245, 9.431], [3.217, 6.475, 8.443], [10.278, 6.519, 10.013], [3.073, 2.263, 12.433], [6.362, 8.518, 10.81], [5.796, 7.67, 14.354], [7.599, 2.578, 9.157], [2.497, 7.604, 7.532], [2.892, 8.723, 13.4], [8.548, 8.969, 5.774], [0.393, 4.509, 6.511], [2.367, 7.538, 12.424], [6.854, 7.806, 7.248], [10.115, 5.268, 8.874], [4.101, 1.056, 9.194], [6.613, 6.848, 13.242], [9.142, 8.653, 8.345], [6.147, 5.694, 5.975], [2.276, 0.732, 5.545], [8.913, 0.657, 7.312], [0.953, 0.815, 11.97], [10.33, 0.14, 5.167], [3.136, 10.082, 12.538], [8.212, 4.478, 7.218], [9.991, 0.329, 11.283], [4.796, 1.503, 5.395], [7.102, 3.501, 15.8], [2.027, 4.667, 6.465], [3.166, 6.558, 10.068], [9.567, 9.393, 11.817], [4.955, 2.345, 9.73], [0.05, 9.358, 8.765], [6.126, 3.361, 9.264], [1.968, 8.945, 14.718], [6.23, 0.552, 11.723], [1.994, 3.598, 14.326], [6.69, 4.342, 6.675], [7.545, 0.778, 5.051], [4.416, 7.71, 5.78], [2.776, 3.269, 6.055], [6.285, 10.06, 10.442], [5.593, 3.934, 7.818], [2.401, 5.958, 5.497], [9.656, 5.201, 7.326], [9.346, 6.672, 6.716], [9.074, 1.561, 11.776], [8.824, 0.057, 5.78], [2.568, 0.886, 11.768], [2.354, 6.226, 11.462], [0.552, 7.941, 9.542], [1.202, 10.078, 5.872], [2.55, 5.073, 7.953], [4.798, 6.534, 8.097], [0.821, 5.89, 11.1], [2.827, 0.915, 10.184], [6.364, 1.635, 5.808], [6.368, 4.373, 10.498], [6.475, 1.238, 7.39], [8.538, 3.982, 15.302], [3.366, 1.736, 6.162], [7.773, 1.135, 8.374], [0.888, 9.844, 7.463], [3.262, 3.698, 13.252], [8.456, 7.984, 7.04], [6.737, 3.186, 5.563], [8.856, 6.679, 10.757], [7.571, 0.025, 9.513], [1.851, 8.677, 5.279], [2.223, 4.234, 16.342], [4.651, 2.147, 23.523], [1.241, 3.612, 18.353], [0.074, 1.942, 17.603], [1.107, 9.236, 19.488], [2.9, 0.998, 23.947], [1.126, 1.278, 16.012], [9.767, 10.441, 14.396], [2.898, 10.064, 22.42], [6.403, 10.063, 22.418], [6.744, 1.808, 19.503], [4.65, 3.4, 21.941], [5.584, 6.979, 15.847], [6.403, 8.69, 23.888], [9.901, 8.689, 23.899], [8.162, 8.652, 21.936], [2.953, 9.893, 20.273], [2.898, 6.251, 23.948], [6.428, 9.535, 20.075], [4.651, 0.675, 22.132], [9.898, 4.809, 22.424], [8.15, 5.928, 22.128], [6.402, 0.998, 23.946], [2.405, 7.503, 19.397], [8.159, 0.398, 19.11], [4.65, 7.397, 23.52], [4.581, 4.883, 19.444], [1.142, 8.651, 21.936], [8.153, 3.402, 21.939], [10.049, 4.995, 20.332], [1.523, 9.195, 17.55], [9.63, 0.151, 17.492], [1.15, 0.679, 22.131], [2.897, 4.811, 22.426], [4.649, 5.925, 22.133], [1.082, 5.842, 19.322], [6.542, 4.914, 20.38], [6.402, 3.439, 23.894], [9.721, 9.951, 20.213], [8.152, 0.678, 22.128], [0.89, 5.891, 17.218], [10.272, 7.437, 19.084], [1.149, 3.4, 21.944], [2.896, 8.691, 23.888], [6.4, 6.25, 23.947], [8.152, 2.145, 23.522], [6.4, 4.812, 22.423], [4.551, 8.649, 19.805], [4.651, 8.65, 21.936], [5.857, 3.898, 18.153], [3.774, 3.019, 16.478], [6.485, 8.849, 16.867], [6.962, 0.154, 17.436], [4.671, 9.131, 17.761], [1.241, 1.073, 19.11], [8.152, 7.397, 23.519], [8.797, 5.593, 15.4], [9.896, 3.437, 23.898], [0.4, 9.837, 15.947], [1.922, 2.696, 20.011], [1.147, 7.398, 23.521], [5.237, 6.854, 19.404], [9.897, 6.246, 23.949], [9.901, 10.059, 22.422], [9.9, 0.994, 23.949], [1.148, 5.926, 22.133], [7.643, 3.68, 19.251], [8.396, 5.268, 18.225], [9.123, 2.251, 19.006], [9.448, 6.577, 17.023], [2.9, 3.44, 23.899], [1.149, 2.144, 23.526], [4.964, 1.574, 17.967], [2.663, 4.808, 20.333], [8.672, 3.463, 13.749], [3.774, 2.667, 19.519], [4.351, 8.253, 13.95], [3.006, 4.943, 12.201], [6.962, 2.537, 12.292], [7.959, 7.125, 19.967], [5.253, 4.6, 15.907], [3.017, 7.494, 16.765], [3.139, 5.651, 15.387], [9.81, 3.246, 16.098], [4.791, 3.758, 13.78], [0.078, 2.084, 13.903], [9.872, 8.083, 15.747], [6.775, 8.923, 14.839], [3.512, 5.317, 17.828], [6.779, 6.525, 11.049], [8.899, 8.377, 13.595], [7.908, 7.885, 17.741]]}, "structure_after_r2SCAN": {"cell_angstrom": [10.5, 10.5, 29.0], "elements": "O Si Si O O Si Si O O Si O O Si O O O O O Si O O O O O O O O O Si O O Si O O O Si Si O O O Si O O O Si O O Si O O Si Si Si O Si O O O O Si O O Si Si Si O Si Si O O O O Hf Hf O Hf Hf O O O Hf Hf O O O O O O O O O O Hf O O O Hf Hf Hf O O O O O O Hf O Hf O O O O O O O O O Hf Hf Hf O O O Hf O O O Hf O O Hf Hf Hf O O Hf O O Hf O O Hf O Hf Pm O O O O O Pm Pm Eu Pm O O O Pm O O O Eu Pm O", "tags": "10001011111010010011000010101010111011110000100001011100011010100010011012111211221212221212222112122111222112121122222121111112121121222211112211111111111111111111", "positions_angstrom": [[10.406, 0.192, 9.656], [2.773, 7.508, 5.932], [5.548, 6.995, 6.736], [3.584, 1.217, 7.677], [5.044, 10.232, 9.458], [3.217, 6.475, 8.443], [10.295, 6.516, 9.999], [3.171, 2.165, 12.281], [6.454, 8.643, 11.01], [5.954, 7.7, 14.131], [7.603, 2.584, 9.121], [2.497, 7.604, 7.532], [3.031, 8.62, 13.261], [8.548, 8.969, 5.774], [0.393, 4.509, 6.511], [2.373, 7.443, 12.382], [6.854, 7.806, 7.248], [10.115, 5.268, 8.874], [4.11, 1.014, 9.177], [6.818, 6.731, 13.178], [9.142, 8.653, 8.345], [6.147, 5.694, 5.975], [2.276, 0.732, 5.545], [8.913, 0.657, 7.312], [0.976, 0.797, 11.934], [10.33, 0.14, 5.167], [3.145, 9.998, 12.428], [8.212, 4.478, 7.218], [10.009, 0.323, 11.238], [4.796, 1.503, 5.395], [7.101, 2.998, 15.38], [2.027, 4.667, 6.465], [3.197, 6.558, 10.053], [9.629, 9.34, 11.648], [4.91, 2.335, 9.686], [0.05, 9.358, 8.765], [6.113, 3.323, 9.272], [2.249, 8.773, 14.667], [6.235, 0.734, 11.703], [2.138, 3.479, 14.175], [6.69, 4.342, 6.675], [7.545, 0.778, 5.051], [4.416, 7.71, 5.78], [2.776, 3.269, 6.055], [6.32, 10.151, 10.512], [5.593, 3.934, 7.818], [2.401, 5.958, 5.497], [9.656, 5.201, 7.326], [9.346, 6.672, 6.716], [9.096, 1.513, 11.81], [8.824, 0.057, 5.78], [2.584, 0.805, 11.674], [2.373, 6.153, 11.413], [0.569, 7.93, 9.514], [1.202, 10.078, 5.872], [2.55, 5.073, 7.953], [4.798, 6.534, 8.097], [0.839, 5.839, 11.051], [2.795, 0.795, 10.09], [6.364, 1.635, 5.808], [6.389, 4.292, 10.538], [6.475, 1.238, 7.39], [8.571, 3.681, 15.203], [3.366, 1.736, 6.162], [7.773, 1.135, 8.374], [0.888, 9.844, 7.463], [3.382, 3.593, 13.064], [8.456, 7.984, 7.04], [6.737, 3.186, 5.563], [8.878, 6.69, 10.753], [7.591, 0.04, 9.526], [1.851, 8.677, 5.279], [2.563, 4.176, 16.1], [4.949, 1.923, 23.179], [1.62, 3.363, 17.964], [0.414, 1.71, 17.339], [1.366, 9.064, 19.235], [3.198, 0.774, 23.603], [1.294, 1.023, 15.678], [9.877, 10.275, 14.224], [3.196, 9.84, 22.076], [6.702, 9.839, 22.074], [7.222, 1.853, 19.164], [4.949, 3.176, 21.597], [5.683, 7.084, 15.632], [6.701, 8.466, 23.544], [10.199, 8.465, 23.555], [8.46, 8.428, 21.592], [3.223, 9.677, 19.991], [3.197, 6.027, 23.604], [6.736, 9.381, 19.783], [4.949, 0.451, 21.788], [10.196, 4.585, 22.08], [8.448, 5.704, 21.784], [6.7, 0.774, 23.602], [2.687, 7.306, 19.082], [8.488, 0.283, 18.866], [4.948, 7.173, 23.176], [4.972, 4.728, 19.066], [1.441, 8.427, 21.592], [8.451, 3.178, 21.595], [10.301, 4.574, 20.014], [1.61, 8.894, 17.295], [9.881, -0.04, 17.271], [1.448, 0.455, 21.787], [3.196, 4.587, 22.082], [4.948, 5.701, 21.789], [1.337, 5.705, 19.094], [6.85, 4.738, 20.089], [6.7, 3.215, 23.55], [10.039, 9.811, 19.937], [8.451, 0.454, 21.784], [1.101, 5.748, 17.032], [10.5, 7.225, 18.981], [1.448, 3.176, 21.6], [3.195, 8.467, 23.544], [6.699, 6.026, 23.603], [8.451, 1.921, 23.178], [6.699, 4.588, 22.079], [4.834, 8.524, 19.486], [4.95, 8.426, 21.592], [6.284, 4.008, 17.751], [4.128, 3.037, 16.114], [6.709, 8.772, 16.652], [7.243, 0.05, 17.209], [4.892, 8.958, 17.49], [1.64, 0.856, 18.782], [8.45, 7.173, 23.175], [8.602, 5.283, 15.525], [10.194, 3.213, 23.554], [0.563, 9.598, 15.69], [2.425, 2.493, 19.587], [1.445, 7.174, 23.177], [5.614, 6.747, 19.142], [10.196, 6.022, 23.604], [10.199, 9.835, 22.078], [10.199, 0.77, 23.605], [1.446, 5.702, 21.788], [8.379, 3.582, 19.341], [8.727, 5.213, 18.196], [9.626, 2.022, 18.869], [9.625, 6.42, 16.833], [3.199, 3.216, 23.555], [1.448, 1.92, 23.182], [5.73, 1.88, 17.353], [2.981, 4.593, 19.983], [8.897, 3.449, 13.618], [4.238, 2.565, 18.971], [4.566, 8.188, 13.54], [3.048, 4.847, 12.059], [7.016, 2.632, 12.382], [8.025, 6.995, 19.678], [5.554, 4.718, 15.563], [3.231, 7.384, 16.592], [3.373, 5.628, 15.099], [9.802, 2.912, 15.989], [4.957, 3.688, 13.465], [0.139, 1.954, 13.81], [10.023, 7.814, 15.39], [6.946, 8.941, 14.604], [3.861, 5.288, 17.507], [6.754, 6.542, 10.926], [8.935, 8.364, 13.393], [8.131, 7.745, 17.483]]}, "notes_on_the_results": {"known_limit": "Where our DFT code holds a lanthanide's 4f shell in the core, it uses pslibrary's PAW files with an added f projector. That projector was set by agreement with VASP, so a repeat in VASP isn't wholly independent. "}, "run_times": ["melt and quench of 2 cells with the learned potential PET-MAD, 64 runs (164 atoms): 1,916 to 7,999 s each on 4 vCPUs (AMD EPYC, Intel Xeon).", "r²SCAN relaxation in VASP, 128 runs (164 atoms): 861 to 7,116 s each on 16 vCPUs (AMD EPYC, Intel Xeon).", "HSE06 single point in VASP, 4 runs (164 atoms): 1,146 to 2,007 s each on 16 vCPUs (AMD EPYC)."]}